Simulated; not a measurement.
{"formula": "CuGa2AsSe2", "space_group": "I-4m2", "property": "refractive index and optical absorption", "method": {"name": "r²SCAN by independent particles, moved to HSE06's gap, without excitons, local fields, phonons or spin–orbit coupling", "program": "dft", "known_error": "In our tests on 54 crystals with direct gaps over 1.2 eV, it missed the refractive index measured below the gap by 3% on average, while Abbe numbers were about a quarter too high, and absorption near the edge was often only half the measured."}, "notes": ["The onsets share the error of HSE06's gap. In our tests on 80 compounds of Cu or Ag, HSE06 missed the measured gap by 0.35 eV on average, and was usually too narrow.", "The remaining notes are on the crystal's structure and ground state.", "r²SCAN puts Cu's and Ag's filled d levels too high, so such a compound's gap is typically 0.6 to 1.1 eV too narrow, and can close."], "caution": "Some of these results are doubtful; see the notes after them.", "structure": {"cell": {"a": 3.963, "c": 16.922}, "sites": [["Cu", "2a", 0, 0, 0], ["Ga", "4e", 0, 0, 0.3338], ["As", "2c", 0, 0.5, 0.25], ["Se", "4f", 0, 0.5, 0.5803]], "relaxed_in": "r²SCAN", "starting_structure": "a calculated one, made by putting other elements into a structure from the Materials Project or the Crystallography Open Database and relaxing it with the learned potential PET-OMat"}, "values": {"refractive_index_at_long_wavelengths": 3.07, "electronic_permittivity": 9.43, "refractive_index_at_589_nm": 3.39, "refractive_index_at_589_nm_by_polarisation": {"across c": 3.33, "along c": 3.51}, "birefringence_at_long_wavelengths": 0.072, "birefringence_at_589_nm": 0.175, "abbe_number": null, "onset_of_direct_absorption_at_1_per_μm_eV": 0.91, "onset_above_band_gap_eV": 0.02, "onset_of_direct_absorption_at_10_per_μm_eV": 2.09, "direct_absorption_at_589_nm_per_μm": 11, "efficiency_of_an_ideal_solar_cell_0.5_μm_thick_by_direct_absorption_percent": 28.0}, "ground_state": {"method": "r²SCAN", "program": "dft", "energy_above_hull_meV_per_atom": 12, "magnetic_order": "none"}, "notes_on_the_results": {"notes": ["Every transition is moved up by 0.69 eV, which makes the least direct gap 0.89 eV, as in HSE06. That is also its band gap.", "The transition across r²SCAN's least direct gap, at Γ, is allowed: its Kane energy 2|p|²/m is 3.2 eV, as a mean over polarisations (4.8 across c and 0.00 along c). That is summed over the 2 transitions within about 0.03 eV of the lowest.", "Some polarisation reaches 1 per μm at 0.89 eV, and at 1.08 eV all of them do, a spread of 0.19 eV. By axis, it is first reached at 0.89 eV across c and 1.08 eV along c.", "Up to 8 eV, the mean ε₂, smoothed, has peaks of 13 at 4.8 eV and 12 at 6.4 eV.", "Light of 589 nm lies above the direct gap, so the index there is the real part of a complex one, which we haven't tested and which can change fast with the wavelength. The mean index doesn't rise from 656 nm to 486, where it is 3.28 and 3.14, so it has no Abbe number.", "Sunlight (AM1.5G) offers 52.1 mA/cm² above the band gap of 0.89 eV, of which a film 500 nm thick on a mirror, with no reflection at its front, absorbs 50.7. With only the radiative loss of a perfect absorber with that gap, a film's efficiency would be 28.0%. That is as uncertain as the absorption near the edge.", "The shift exceeds the gap that it corrects, so the strength of the absorption near the edge is uncertain.", "Spin–orbit coupling, which is left out, narrows the least direct gap by 0.08 eV, and may move the onsets by as much."]}, "run_times": {"this_property": ["HSE06 single point with band energies, 2 runs (6 atoms, 147 k-points): 37 s (bands at 3 k-points) and 46 s (bands at 1 k-point) on 16 vCPUs.", "HSE06 single point (6 atoms, 147 k-points): 38 s on 16 vCPUs (Intel Xeon).", "r²SCAN single point with independent-particle optics, 2 runs (6 atoms, 243 k-points): 9 s (1 k-point for the optics, 9 empty bands) and 1.8 min (26 empty bands) on 4 vCPUs.", "Together these used 40 vCPU-minutes."]}}